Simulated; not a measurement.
{"material": "amorphous Zn₁O₀.₇₃N₀.₁₈ on monolayer WS₂", "family": "amorphous insulators on monolayer channels", "design": {"channel": "WS2", "host": "Zn", "guest": null, "share": 0.3, "nitrogen": 0.2}, "what": "one periodic stack of amorphous Zn₁O₀.₇₃N₀.₁₈ and monolayer WS₂, with two interfaces", "formula": "W12Zn84H8N16O64S24", "method": "A stack is periodic, with one perfect trigonal prismatic sheet of 12 formula units between the two faces of a film of the insulator. The film was melted and quenched alone by the learned potential PET-MAD, with every mass set to 25 u, and four hydrogens on each face, which extra anions balance (two H₂O in an oxide). Restraints kept it within 21 Å, the anions apart, and each hydrogen on an anion near its face. That potential, with D3's dispersion, laid the sheet on the film and set the stack's height. Then r²SCAN+rVV10 relaxed its atoms for up to about eight steps at Γ, and r²SCAN at one other k-point lined up the sheet and the film's middle by the potentials at their atoms. The insulator's edges are medians over 5 cells of the glass alone, which PET-MAD quenched and r²SCAN relaxed. They are from PBE0 with 1/ε∞ of exact exchange, in one snapshot of PET-MAD's zero-point and 300 K vibrations. The sheet is cut from the 2H crystal, as r²SCAN+rVV10 relaxes that. Its edges are the free sheet's in HSE06, each moved as spin–orbit coupling moves r²SCAN's. The code is our DFT code, but for the crystal, the spin–orbit shifts and the glass's ε∞, which are VASP's.", "check_against_measurements": {"summary": "This method failed its check, against 20 barriers for holes by photoemission on MoS₂ and WS₂ of one or more layers. A change of insulator was 1.31 eV off (root mean square), where 0.5 was allowed and predicting no change gives 1.28. The values were 1.0 eV off, and the worst, one each of TiO₂ and ZnO, 2.5 eV. Three changes of channel on silica were 0.95 eV off, against 0.57. Six conduction edges by internal photoemission were from 0.4 eV too low to 1.4 eV too high. These figures are from before hydrogen was tethered to the anions in the melt. The channel's gap, which the barrier for electrons subtracts, is unchecked, as are the density, the permittivity and the bonds.", "properties": {}}, "caveats": ["The barriers rest on the dipoles of the film's faces, which the potential and the assumed amount of hydrogen set, and the standard errors leave that out. The potential feels no long-range field, and nothing keeps a film unpolarised. So a stack's barriers are for the film's middle, between faces whose own can differ by 2 eV. An insulator that is grown on a sheet may meet it quite differently, and its screening of the sheet's gap isn't included.", "A stack has a gap if r²SCAN gives it over 0.3 eV at its one k-point. The others are averaged in, and the mean is unsound if they are the majority.", "By our own rule, a cell is partly crystallised if its cations' strongest Bragg peak is over half a perfect crystal's. Glassy ones have 0.15 to 0.4 of it, and some lie between.", "The hybrid's gaps of these glasses can miss those of real films by about 2 eV either way. Silica's is 9.9 eV against a measured 8.9 (Afanas'ev and Stesmans, 2000).", "The quick quench leaves defects in some films, such as molecules of water, or silicon with under four anions."], "this_stack": {"electron_barrier_ev": 0.157, "hole_barrier_ev": -0.087, "r2scan_gap_at_one_k_point_ev": 0.854}, "mean_of_all_stacks": {"electron_barrier_ev": 0.245, "hole_barrier_ev": -0.177, "percent_with_a_gap": 100.0}, "partly_crystallised": false, "strongest_bragg_peak_of_the_cations": 0.165, "closest_pair_across_without_hydrogen": {"atoms": "S–Zn", "angstrom": 2.53}, "hydrogens_on_no_anion": 0, "oxygens_with_two_or_more_hydrogens": 0, "quench_ps": 16.2, "structure_from_learned_potential": {"lattice_angstrom": [[10.97, 0.0, 0.0], [-5.485, 9.5, 0.0], [0.0, 0.0, 28.172]], "sites_fractional": [["W", 0.1285, 0.6292, 0.0445], ["S", 0.7951, 0.2947, 0.9898], ["S", 0.7972, 0.2971, 0.1011], ["W", 0.2957, 0.9626, 0.0453], ["S", 0.9615, 0.6288, 0.9891], ["S", 0.963, 0.63, 0.1001], ["W", 0.1295, 0.1275, 0.0452], ["S", 0.7936, 0.794, 0.9907], ["S", 0.7967, 0.7943, 0.1017], ["W", 0.2965, 0.4611, 0.0451], ["S", 0.9582, 0.123, 0.9911], ["S", 0.9633, 0.1286, 0.1009], ["W", 0.4602, 0.7934, 0.0464], ["S", 0.1283, 0.46, 0.9902], ["S", 0.1289, 0.4621, 0.1001], ["W", 0.4613, 0.2946, 0.0454], ["S", 0.1293, 0.9613, 0.9895], ["S", 0.1279, 0.9609, 0.1007], ["W", 0.628, 0.6285, 0.0463], ["S", 0.2952, 0.2937, 0.9894], ["S", 0.2948, 0.2947, 0.101], ["W", 0.794, 0.9594, 0.047], ["S", 0.4631, 0.6296, 0.9902], ["S", 0.4602, 0.6271, 0.1018], ["W", 0.6298, 0.1306, 0.0463], ["S", 0.2965, 0.796, 0.9897], ["S", 0.2931, 0.7955, 0.1003], ["W", 0.7965, 0.4622, 0.0453], ["S", 0.4632, 0.1284, 0.9899], ["S", 0.4627, 0.1295, 0.1007], ["W", 0.9621, 0.7954, 0.045], ["S", 0.6287, 0.462, 0.991], ["S", 0.6293, 0.4613, 0.1012], ["W", 0.9606, 0.2938, 0.0453], ["S", 0.6267, 0.9617, 0.9929], ["S", 0.628, 0.9624, 0.1021], ["Zn", 0.5834, 0.4167, 0.6386], ["O", 0.1411, 0.4214, 0.5577], ["Zn", 0.2451, 0.2349, 0.7787], ["O", 0.2391, 0.2135, 0.4158], ["N", 0.1712, 0.6912, 0.626], ["O", 0.4639, 0.1123, 0.4979], ["O", 0.4655, 0.0208, 0.6914], ["Zn", 0.168, 0.6758, 0.4709], ["O", 0.7975, 0.3633, 0.8487], ["Zn", 0.2708, 0.6312, 0.3858], ["Zn", 0.6183, 0.5495, 0.5423], ["Zn", 0.6045, 0.7033, 0.6816], ["O", 0.8514, 0.3145, 0.2784], ["Zn", 0.7818, 0.47, 0.7204], ["O", 0.286, 0.2515, 0.5182], ["O", 0.5651, 0.2007, 0.3312], ["O", 0.6276, 0.3103, 0.6838], ["Zn", 0.4007, 0.1587, 0.2902], ["O", 0.6377, 0.9979, 0.4752], ["O", 0.3368, 0.4341, 0.7632], ["O", 0.3262, 0.4602, 0.881], ["O", 0.0092, 0.7885, 0.2444], ["O", 0.3165, 0.9563, 0.2917], ["Zn", 0.6466, 0.4105, 0.8287], ["Zn", 0.6164, 0.9326, 0.8452], ["Zn", 0.0724, 0.0346, 0.7256], ["O", 0.7724, 0.9101, 0.4111], ["O", 0.0333, 0.1745, 0.7571], ["Zn", 0.4479, 0.0206, 0.6212], ["Zn", 0.3961, 0.9235, 0.2274], ["O", 0.7166, 0.8012, 0.742], ["Zn", 0.0524, 0.313, 0.6167], ["Zn", 0.1783, 0.8564, 0.6016], ["Zn", 0.7266, 0.1261, 0.2512], ["Zn", 0.8144, 0.742, 0.2536], ["Zn", 0.4647, 0.1819, 0.7217], ["Zn", 0.5359, 0.7099, 0.3366], ["O", 0.0588, 0.8924, 0.3544], ["O", 0.3125, 0.0128, 0.1909], ["Zn", 0.8295, 0.7288, 0.771], ["Zn", 0.892, 0.7703, 0.6383], ["O", 0.9927, 0.819, 0.576], ["O", 0.3428, 0.5526, 0.4386], ["N", 0.4705, 0.5908, 0.5564], ["N", 0.7661, 0.0786, 0.8087], ["Zn", 0.923, 0.6663, 0.5288], ["N", 0.4688, 0.7203, 0.83], ["Zn", 0.7203, 0.2172, 0.7896], ["O", 0.7355, 0.7829, 0.3124], ["Zn", 0.3862, 0.064, 0.8228], ["Zn", 0.9598, 0.4224, 0.4237], ["Zn", 0.5577, 0.7683, 0.5857], ["N", 0.3, 0.8711, 0.7935], ["Zn", 0.1088, 0.7917, 0.792], ["O", 0.9589, 0.8951, 0.8863], ["Zn", 0.2934, 0.3841, 0.6864], ["Zn", 0.9964, 0.5226, 0.8386], ["O", 0.4306, 0.6208, 0.2737], ["O", 0.0487, 0.231, 0.8869], ["O", 0.1565, 0.6129, 0.8813], ["O", 0.7329, 0.8072, 0.2076], ["Zn", 0.3449, 0.4352, 0.3076], ["O", 0.2231, 0.2904, 0.6249], ["O", 0.0521, 0.0765, 0.2188], ["Zn", 0.4243, 0.206, 0.5558], ["O", 0.8849, 0.3495, 0.6254], ["Zn", 0.5759, 0.8851, 0.4187], ["Zn", 0.5227, 0.7457, 0.7658], ["N", 0.5651, 0.9513, 0.5901], ["O", 0.5474, 0.2293, 0.7897], ["O", 0.1063, 0.6219, 0.2945], ["O", 0.2805, 0.2325, 0.3049], ["Zn", 0.7266, 0.5066, 0.4499], ["Zn", 0.1512, 0.4467, 0.9044], ["N", 0.4495, 0.8024, 0.3693], ["Zn", 0.6608, 0.1942, 0.4768], ["Zn", 0.8438, 0.0723, 0.4552], ["O", 0.8526, 0.3459, 0.7389], ["Zn", 0.2876, 0.5234, 0.816], ["O", 0.7723, 0.5479, 0.2818], ["O", 0.7132, 0.908, 0.8995], ["Zn", 0.9935, 0.3643, 0.5115], ["Zn", 0.5192, 0.4791, 0.7482], ["Zn", 0.8447, 0.704, 0.8745], ["O", 0.0113, 0.8958, 0.7744], ["Zn", 0.4016, 0.6157, 0.4984], ["N", 0.6, 0.3822, 0.5741], ["Zn", 0.0123, 0.7229, 0.3896], ["Zn", 0.8145, 0.7978, 0.453], ["O", 0.7586, 0.3456, 0.4309], ["Zn", 0.979, 0.3355, 0.2103], ["O", 0.191, 0.4426, 0.3505], ["Zn", 0.9483, 0.582, 0.2503], ["Zn", 0.7505, 0.0833, 0.5666], ["Zn", 0.2508, 0.6, 0.2577], ["Zn", 0.2525, 0.2646, 0.8791], ["Zn", 0.2168, 0.1164, 0.6404], ["Zn", 0.9771, 0.9749, 0.5514], ["Zn", 0.0845, 0.2748, 0.3884], ["Zn", 0.9636, 0.2139, 0.8235], ["O", 0.8586, 0.6038, 0.6692], ["N", 0.2643, 0.1446, 0.8348], ["N", 0.0931, 0.6166, 0.4104], ["Zn", 0.0829, 0.9885, 0.8378], ["Zn", 0.4707, 0.9426, 0.5225], ["Zn", 0.711, 0.5991, 0.3404], ["O", 0.32, 0.7491, 0.5137], ["Zn", 0.3165, 0.7676, 0.8495], ["N", 0.7651, 0.648, 0.497], ["Zn", 0.5266, 0.6127, 0.8683], ["Zn", 0.0403, 0.362, 0.7391], ["N", 0.9936, 0.2697, 0.4499], ["Zn", 0.0341, 0.4154, 0.3094], ["O", 0.2853, 0.1824, 0.7128], ["Zn", 0.9861, 0.5492, 0.6427], ["N", 0.4516, 0.7524, 0.7023], ["Zn", 0.5855, 0.7974, 0.2455], ["O", 0.008, 0.1271, 0.3386], ["Zn", 0.9132, 0.0364, 0.9064], ["Zn", 0.0999, 0.1932, 0.273], ["O", 0.1352, 0.3839, 0.2532], ["O", 0.7942, 0.2495, 0.5305], ["O", 0.5089, 0.5178, 0.352], ["O", 0.8151, 0.6521, 0.3987], ["Zn", 0.3095, 0.3974, 0.5656], ["O", 0.5273, 0.3657, 0.4336], ["O", 0.9842, 0.5092, 0.1928], ["O", 0.7258, 0.8002, 0.6285], ["O", 0.8348, 0.1554, 0.194], ["O", 0.278, 0.7232, 0.2038], ["Zn", 0.2735, 0.645, 0.6705], ["Zn", 0.3774, 0.8677, 0.7357], ["Zn", 0.5951, 0.2882, 0.3874], ["Zn", 0.4059, 0.4372, 0.4105], ["N", 0.3074, 0.0521, 0.5982], ["O", 0.5336, 0.2628, 0.2369], ["O", 0.0209, 0.5674, 0.5215], ["O", 0.4637, 0.9769, 0.8727], ["Zn", 0.1752, 0.0968, 0.358], ["Zn", 0.3719, 0.2021, 0.4639], ["Zn", 0.5768, 0.9282, 0.6661], ["O", 0.768, 0.0643, 0.6863], ["O", 0.9397, 0.6586, 0.8213], ["N", 0.5629, 0.9554, 0.2603], ["O", 0.1473, 0.4421, 0.6822], ["Zn", 0.7624, 0.239, 0.6793], ["Zn", 0.4714, 0.9361, 0.3217], ["O", 0.5051, 0.4989, 0.6795], ["O", 0.6967, 0.5288, 0.7693], ["Zn", 0.8622, 0.9993, 0.1982], ["Zn", 0.877, 0.9291, 0.351], ["Zn", 0.1278, 0.9595, 0.2118], ["Zn", 0.8051, 0.0133, 0.7509], ["O", 0.929, 0.1031, 0.5849], ["O", 0.9641, 0.998, 0.4861], ["Zn", 0.6922, 0.3453, 0.2847], ["Zn", 0.8677, 0.0038, 0.645], ["Zn", 0.7537, 0.3518, 0.5774], ["O", 0.0193, 0.9691, 0.6626], ["Zn", 0.1268, 0.8142, 0.3024], ["Zn", 0.1239, 0.1989, 0.4767], ["O", 0.0831, 0.4233, 0.8058], ["N", 0.6561, 0.5461, 0.8762], ["Zn", 0.1878, 0.6169, 0.566], ["H", 0.5283, 0.3416, 0.2243], ["H", 0.079, 0.5837, 0.1852], ["H", 0.3775, 0.1128, 0.1943], ["H", 0.3296, 0.7095, 0.1788], ["H", 0.7774, 0.3122, 0.8782], ["H", 0.6374, 0.5018, 0.9091], ["H", 0.6626, 0.9034, 0.9281], ["H", 0.473, 0.0053, 0.9055]]}, "structure_after_r2scan": {"lattice_angstrom": [[10.97, 0.0, 0.0], [-5.485, 9.5, 0.0], [0.0, 0.0, 28.172]], "sites_fractional": [["W", 0.1039, 0.5973, 0.044], ["S", 0.771, 0.2624, 0.989], ["S", 0.7731, 0.2655, 0.1013], ["W", 0.2718, 0.9303, 0.0447], ["S", 0.9371, 0.5966, 0.9879], ["S", 0.9378, 0.5978, 0.0996], ["W", 0.1048, 0.0955, 0.0449], ["S", 0.7693, 0.7622, 0.9894], ["S", 0.7725, 0.7612, 0.1015], ["W", 0.2717, 0.429, 0.0449], ["S", 0.9346, 0.0919, 0.9904], ["S", 0.9388, 0.096, 0.1009], ["W", 0.4354, 0.7618, 0.0463], ["S", 0.1044, 0.4285, 0.9893], ["S", 0.1044, 0.4302, 0.1001], ["W", 0.4375, 0.2626, 0.045], ["S", 0.1057, 0.9302, 0.9887], ["S", 0.1039, 0.9285, 0.1005], ["W", 0.6047, 0.5968, 0.0457], ["S", 0.2711, 0.2621, 0.9889], ["S", 0.2709, 0.2622, 0.1009], ["W", 0.77, 0.927, 0.0465], ["S", 0.4387, 0.598, 0.9898], ["S", 0.4366, 0.5947, 0.1016], ["W", 0.6058, 0.0989, 0.0459], ["S", 0.2725, 0.764, 0.9888], ["S", 0.2675, 0.763, 0.1002], ["W", 0.7719, 0.43, 0.0446], ["S", 0.4394, 0.0971, 0.9892], ["S", 0.4385, 0.0972, 0.1004], ["W", 0.9373, 0.763, 0.044], ["S", 0.6038, 0.43, 0.9899], ["S", 0.6051, 0.429, 0.1009], ["W", 0.9365, 0.2618, 0.0451], ["S", 0.6018, 0.9293, 0.9925], ["S", 0.6037, 0.9301, 0.1023], ["Zn", 0.5763, 0.414, 0.6376], ["O", 0.146, 0.4314, 0.5591], ["Zn", 0.2549, 0.2346, 0.778], ["O", 0.244, 0.2244, 0.4162], ["N", 0.1765, 0.7039, 0.6271], ["O", 0.47, 0.1226, 0.4978], ["O", 0.4792, 0.0272, 0.6914], ["Zn", 0.1743, 0.6895, 0.4716], ["O", 0.8032, 0.3592, 0.8501], ["Zn", 0.276, 0.645, 0.3864], ["Zn", 0.6235, 0.5603, 0.5424], ["Zn", 0.611, 0.7059, 0.6791], ["O", 0.8553, 0.329, 0.2774], ["Zn", 0.7863, 0.4669, 0.723], ["O", 0.2921, 0.2616, 0.5187], ["O", 0.5683, 0.2106, 0.3305], ["O", 0.6363, 0.3194, 0.6833], ["Zn", 0.403, 0.172, 0.2901], ["O", 0.645, 0.0083, 0.4766], ["O", 0.3415, 0.4334, 0.7619], ["O", 0.3308, 0.455, 0.8823], ["O", 0.01, 0.8005, 0.245], ["O", 0.3174, 0.9692, 0.2912], ["Zn", 0.6504, 0.4052, 0.8282], ["Zn", 0.6184, 0.9239, 0.8429], ["Zn", 0.085, 0.0357, 0.7247], ["O", 0.7759, 0.9209, 0.4113], ["O", 0.0415, 0.1748, 0.7569], ["Zn", 0.4558, 0.028, 0.6207], ["Zn", 0.3969, 0.9362, 0.2285], ["O", 0.7245, 0.803, 0.7394], ["Zn", 0.055, 0.3221, 0.617], ["Zn", 0.1837, 0.8692, 0.6022], ["Zn", 0.7284, 0.1403, 0.2512], ["Zn", 0.8151, 0.7535, 0.2531], ["Zn", 0.4739, 0.1852, 0.7212], ["Zn", 0.5367, 0.7218, 0.3377], ["O", 0.0599, 0.9035, 0.3549], ["O", 0.3122, 0.0256, 0.1908], ["Zn", 0.8442, 0.7254, 0.7573], ["Zn", 0.9003, 0.7742, 0.6401], ["O", 0.9956, 0.824, 0.5771], ["O", 0.3499, 0.5653, 0.4384], ["N", 0.4727, 0.5975, 0.5572], ["N", 0.7725, 0.0724, 0.8088], ["Zn", 0.9267, 0.6734, 0.5286], ["N", 0.4719, 0.7132, 0.8291], ["Zn", 0.7246, 0.2109, 0.7907], ["O", 0.7356, 0.7963, 0.3112], ["Zn", 0.392, 0.0598, 0.8222], ["Zn", 0.9661, 0.4343, 0.4252], ["Zn", 0.5615, 0.7764, 0.5846], ["N", 0.3076, 0.8673, 0.7934], ["Zn", 0.1157, 0.7855, 0.7875], ["O", 0.9559, 0.8862, 0.8824], ["Zn", 0.2971, 0.3996, 0.6872], ["Zn", 0.0023, 0.5182, 0.8391], ["O", 0.4339, 0.6333, 0.2743], ["O", 0.0509, 0.223, 0.8876], ["O", 0.1605, 0.6099, 0.8841], ["O", 0.7344, 0.819, 0.206], ["Zn", 0.3487, 0.4478, 0.3085], ["O", 0.227, 0.3011, 0.6271], ["O", 0.0536, 0.0908, 0.2198], ["Zn", 0.4325, 0.2167, 0.5553], ["O", 0.8927, 0.3658, 0.6283], ["Zn", 0.58, 0.8972, 0.4196], ["Zn", 0.5317, 0.7453, 0.7647], ["N", 0.5733, 0.9589, 0.5906], ["O", 0.5544, 0.2269, 0.7898], ["O", 0.1076, 0.6345, 0.2948], ["O", 0.283, 0.2451, 0.3055], ["Zn", 0.7309, 0.5168, 0.4496], ["Zn", 0.1515, 0.4378, 0.9012], ["N", 0.453, 0.8182, 0.3697], ["Zn", 0.6687, 0.2065, 0.4779], ["Zn", 0.8497, 0.0829, 0.4556], ["O", 0.8557, 0.3415, 0.7408], ["Zn", 0.2951, 0.5226, 0.8147], ["O", 0.7728, 0.5597, 0.2805], ["O", 0.7097, 0.8982, 0.8997], ["Zn", 0.9997, 0.3746, 0.5124], ["Zn", 0.5253, 0.4777, 0.7472], ["Zn", 0.8482, 0.6956, 0.8667], ["O", 0.0203, 0.892, 0.7716], ["Zn", 0.4034, 0.6224, 0.4991], ["N", 0.6085, 0.3927, 0.5737], ["Zn", 0.0152, 0.7339, 0.3904], ["Zn", 0.8179, 0.8083, 0.4529], ["O", 0.763, 0.3549, 0.4308], ["Zn", 0.9806, 0.3481, 0.2118], ["O", 0.1938, 0.4553, 0.3507], ["Zn", 0.951, 0.5951, 0.2501], ["Zn", 0.7568, 0.0911, 0.5656], ["Zn", 0.2546, 0.6143, 0.2598], ["Zn", 0.258, 0.261, 0.8772], ["Zn", 0.2267, 0.1296, 0.6407], ["Zn", 0.9803, 0.9798, 0.5519], ["Zn", 0.0899, 0.2885, 0.3894], ["Zn", 0.9707, 0.2097, 0.8223], ["O", 0.8936, 0.6399, 0.6862], ["N", 0.269, 0.1391, 0.834], ["N", 0.0984, 0.6291, 0.4112], ["Zn", 0.087, 0.9816, 0.8353], ["Zn", 0.4761, 0.9522, 0.5222], ["Zn", 0.7144, 0.613, 0.34], ["O", 0.3248, 0.7593, 0.5149], ["Zn", 0.3193, 0.7619, 0.8495], ["N", 0.7701, 0.6591, 0.4969], ["Zn", 0.5317, 0.6076, 0.8671], ["Zn", 0.0445, 0.3615, 0.7396], ["N", 0.9999, 0.2807, 0.4511], ["Zn", 0.0368, 0.4291, 0.3103], ["O", 0.2944, 0.1815, 0.7132], ["Zn", 0.9971, 0.5619, 0.6501], ["N", 0.4621, 0.757, 0.7015], ["Zn", 0.5911, 0.8104, 0.2474], ["O", 0.0105, 0.1395, 0.3395], ["Zn", 0.9089, 0.0268, 0.9006], ["Zn", 0.1021, 0.2084, 0.2746], ["O", 0.1389, 0.3978, 0.2533], ["O", 0.8004, 0.2606, 0.532], ["O", 0.5126, 0.5313, 0.3523], ["O", 0.8172, 0.6611, 0.3981], ["Zn", 0.3125, 0.4049, 0.5667], ["O", 0.5326, 0.3758, 0.4332], ["O", 0.9911, 0.5237, 0.1924], ["O", 0.7352, 0.8038, 0.6272], ["O", 0.8365, 0.1692, 0.1928], ["O", 0.2835, 0.7357, 0.2044], ["Zn", 0.2827, 0.6597, 0.67], ["Zn", 0.389, 0.872, 0.7352], ["Zn", 0.6019, 0.2986, 0.3872], ["Zn", 0.4104, 0.4466, 0.4108], ["N", 0.3173, 0.0645, 0.5987], ["O", 0.5342, 0.276, 0.236], ["O", 0.0268, 0.577, 0.5222], ["O", 0.4684, 0.9707, 0.8724], ["Zn", 0.1766, 0.1077, 0.3587], ["Zn", 0.3778, 0.2129, 0.464], ["Zn", 0.5884, 0.9335, 0.6654], ["O", 0.7787, 0.0706, 0.6862], ["O", 0.9496, 0.651, 0.818], ["N", 0.5661, 0.9685, 0.2602], ["O", 0.1501, 0.456, 0.684], ["Zn", 0.7672, 0.2413, 0.6795], ["Zn", 0.4768, 0.9543, 0.3223], ["O", 0.5083, 0.5016, 0.6795], ["O", 0.6998, 0.5297, 0.7708], ["Zn", 0.8633, 0.0128, 0.1997], ["Zn", 0.8783, 0.9408, 0.3508], ["Zn", 0.1322, 0.9755, 0.2159], ["Zn", 0.8151, 0.0129, 0.7497], ["O", 0.9359, 0.1134, 0.5848], ["O", 0.969, 0.0077, 0.4867], ["Zn", 0.6938, 0.3578, 0.2843], ["Zn", 0.8753, 0.0089, 0.6437], ["Zn", 0.765, 0.3661, 0.579], ["O", 0.0281, 0.9772, 0.6616], ["Zn", 0.1281, 0.8257, 0.3037], ["Zn", 0.129, 0.2083, 0.4776], ["O", 0.091, 0.4201, 0.8074], ["N", 0.6601, 0.5405, 0.8756], ["Zn", 0.1921, 0.6273, 0.5672], ["H", 0.528, 0.356, 0.225], ["H", 0.0881, 0.5971, 0.1865], ["H", 0.3795, 0.1251, 0.1955], ["H", 0.344, 0.7227, 0.1827], ["H", 0.7819, 0.3051, 0.879], ["H", 0.6461, 0.4997, 0.9089], ["H", 0.6587, 0.9034, 0.9269], ["H", 0.4814, 0.0017, 0.905]]}, "definitions": "The barrier for holes is the channel's valence edge less the insulator's, and that for electrons is the insulator's conduction edge less the channel's. By our own rule, the glass's valence edge passes over one filled level for every 20 anions, which in oxides usually puts it 0.2 to 0.7 eV under the highest, and with nitrogen can put it further. Its conduction edge passes over up to as many empty levels that are spread over fewer than ten atoms.", "run_times": ["r²SCAN and HSE06 on the channel in our DFT code, 2 runs (3 to 12 atoms): 22 to 28 s each on 16 vCPUs (AMD EPYC, Intel Xeon).", "melt, quench and vibrations of the glass with PET-MAD, 6 runs (147 atoms): 2,649 to 4,424 s each on 4 vCPUs (AMD EPYC).", "r²SCAN relaxation of the glass in our DFT code, with no result: 371 s on 16 vCPUs (AMD EPYC).", "r²SCAN relaxation of the glass in our DFT code, 5 runs (147 atoms): 238 to 810 s each on 16 vCPUs (AMD EPYC, Intel Xeon).", "levels of the glass in our DFT code, once with HSE06 and twice with dielectric-dependent PBE0, 5 runs (147 atoms): 733 to 990 s each on 16 vCPUs (AMD EPYC).", "melt and quench of the film with PET-MAD, 16 runs (172 atoms): 2,183 to 4,288 s each on 4 vCPUs (AMD EPYC).", "relaxation of the sheet on the film with PET-MAD and D3, 16 runs (208 atoms): 386 to 976 s each on 4 vCPUs (AMD EPYC, Intel Xeon).", "r²SCAN+rVV10 relaxation of the stack in our DFT code, 16 runs (208 atoms): 102 to 219 s each on 16 vCPUs (AMD EPYC, Intel Xeon)."]}